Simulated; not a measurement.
{"material": "monolayer MoS₂ on Ti(10-11)", "family": "contacts to monolayer semiconductors", "design": {"channel": "MoS2", "contact": "Ti", "face": "(10-11)"}, "system": "monolayer MoS₂ on Ti(10-11)", "channel": "MoS₂", "contact": "Ti", "contact_structure": "hcp", "contact_face": "(10-11)", "method": "One unstrained sheet on a slab of the contact, relaxed in r²SCAN+rVV10 by our DFT code, with 0.1 eV of Gaussian smearing, from a structure that the learned potential PET-MAD had chosen and relaxed. The free sheet's HSE06 band edges, with spin–orbit shifts from r²SCAN in VASP, are placed by the electrostatic potential at the sheet's innermost atoms. The values are the cells' weighted mean.", "check_against_measurements": {"summary": "Against published spectra of 18 monolayers on clean conductors (such as those of Bruix et al.), hole barriers were 0.20 eV off (root mean square, and 0.64 at worst), and the change from one channel to another 0.13 eV off, while three monolayer transistors' electron barriers (Xing et al. and Liu et al.) were 0.16 to 0.63 eV under the calculated ones. The change from one contact to another is much less sure: in those spectra it was 0.23 eV off, no better than predicting no change (0.20), and in devices, mostly of thicker flakes that were calculated as one sheet, it was 0.34 eV off against 0.42, a gain that rests on one laboratory's series, with only 5 of 14 large calculated changes measured at half their size or more. One more measured contact gave no result, as its relaxation didn't settle. A later comparison, with one spectrum each of MoSSe, WSSe, PtTe₂, phosphorene, arsenene and PbI₂ (such as that of Sakano et al.), was worse: their hole barriers were 0.38 eV off (0.73 for phosphorene), and a change of channel 0.41 eV, against 0.73 for predicting none. Beyond those, only the dichalcogenides of Mo and W, PtSe₂, InSe and GaSe were compared. The other properties, the metallic compounds and most of the other contacts weren't.", "properties": {"electron barrier": {"bar": "missed, with an error of 0.23 eV in a change of contact in spectra, against 0.20 for predicting no change, though it met the bar in devices and, over all the spectra, for a change of channel", "least_change_taken_as_resolved": "0.45 eV"}, "hole barrier": {"bar": "missed, with an error of 0.23 eV in a change of contact in spectra, against 0.20 for predicting no change, though it met the bar in devices and, over all the spectra, for a change of channel", "least_change_taken_as_resolved": "0.45 eV"}}, "failed": {"a barrier's change between two contacts, against spectra": "an error in a change of 0.23 eV, against a bar of 0.40 and 0.20 for predicting no change, though it beat that against devices"}}, "limits": "This is an ideal, clean and static contact to an undoped sheet, unlike a metal that is evaporated straight onto one. The free sheet's edges are moved rigidly, which leaves out the contact's screening of the gap and the mixing of their states. Barriers read from transistors can be far lower. Only pure Fe, Co and Ni have spin, and no charge density wave is looked for, though a contact's free top layer can relax into one. The sheet can shift one thin slab's work function by up to about 0.3 eV.", "caution": "Some of these results are doubtful; see the notes after them.", "definitions": "The electron barrier is the sheet's conduction edge less the Fermi level, and the hole barrier the Fermi level less its valence edge. The spacing is between the two facing planes of atoms. The work of separation parts the two without letting either relax.", "free_sheet": {"structure": "2H", "lattice_A": [3.172, 3.172], "ionisation_energy_eV": 6.305, "electron_affinity_eV": 4.228}, "values": {"electron_barrier_eV": 0.991, "hole_barrier_eV": 1.087, "work_function_of_slab_underside_eV": 4.202, "vacuum_level_change_on_adding_sheet_eV": 0.825, "rigid_work_of_separation_J_per_m2": 3.551, "spacing_between_outer_planes_A": 1.627}, "cells": [{"contact_thickness": "8 planes", "contact_strains": [0.0141, -0.0262], "area_A2": 61.01, "weight": 0.5, "values": {"electron_barrier_eV": 0.989, "hole_barrier_eV": 1.089, "work_function_of_slab_underside_eV": 4.205, "vacuum_level_change_on_adding_sheet_eV": 0.82, "rigid_work_of_separation_J_per_m2": 3.54, "spacing_between_outer_planes_A": 1.629}, "largest_force_eV_per_A": 0.03, "structure_from_learned_potential": {"cell_A": [[0.0, 5.495, 0.0], [-11.103, -2.747, 0.0], [0.0, 0.0, 25.939]], "symbols": ["Mo", "S", "S", "Mo", "S", "S", "Mo", "S", "S", "Mo", "S", "S", "Mo", "S", "S", "Mo", "S", "S", "Mo", "S", "S", "Ti", "Ti", "Ti", "Ti", "Ti", "Ti", "Ti", "Ti", "Ti", "Ti", "Ti", "Ti", "Ti", "Ti", "Ti", "Ti", "Ti", "Ti", "Ti", "Ti", "Ti", "Ti", "Ti", "Ti", "Ti", "Ti", "Ti", "Ti", "Ti", "Ti", "Ti", "Ti"], "positions_A": [[-10.562, 3.769, 17.352], [-10.67, 5.519, 18.939], [-10.665, 5.404, 15.55], [-7.546, 3.748, 17.285], [-7.465, 5.566, 18.815], [-7.525, 5.532, 15.548], [-9.138, 6.351, 17.315], [-9.039, 8.226, 18.853], [-9.073, 8.152, 15.613], [-4.288, 3.766, 17.226], [-4.33, 5.575, 18.755], [-4.318, 5.81, 15.372], [-5.901, 6.487, 17.239], [-5.884, 8.335, 18.749], [-5.975, 8.378, 15.568], [-1.115, 3.528, 17.306], [-1.202, 5.524, 18.773], [-1.098, 5.512, 15.896], [-2.849, 6.594, 17.227], [-2.798, 8.314, 18.824], [-2.732, 8.491, 15.372], [0.413, 0.532, 14.01], [-2.212, -0.553, 13.88], [-4.786, -1.412, 13.875], [-7.652, -1.792, 13.984], [-0.836, 2.802, 13.538], [-3.465, 1.746, 13.51], [-6.172, 1.14, 13.88], [-9.122, 0.797, 13.877], [-10.036, -1.214, 11.63], [-1.709, 0.847, 11.63], [-4.484, 0.16, 11.63], [-7.26, -0.527, 11.63], [-10.783, 1.56, 11.489], [-2.456, 3.621, 11.489], [-5.232, 2.934, 11.489], [-8.008, 2.247, 11.489], [-8.969, 0.32, 9.418], [-0.641, 2.381, 9.418], [-3.417, 1.694, 9.418], [-6.193, 1.007, 9.418], [-9.716, -2.4, 9.066], [-1.389, -0.34, 9.066], [-4.164, -1.027, 9.066], [-6.94, -1.714, 9.066], [-7.902, 1.854, 7.287], [-10.677, 1.167, 7.287], [-2.35, 3.227, 7.287], [-5.126, 2.541, 7.287], [-8.649, -0.867, 7.0], [-0.322, 1.194, 7.0], [-3.097, 0.507, 7.0], [-5.873, -0.18, 7.0]]}, "structure_after_dft": {"cell_A": [[0.0, 5.495, 0.0], [-11.103, -2.747, 0.0], [0.0, 0.0, 25.939]], "symbols": ["Mo", "S", "S", "Mo", "S", "S", "Mo", "S", "S", "Mo", "S", "S", "Mo", "S", "S", "Mo", "S", "S", "Mo", "S", "S", "Ti", "Ti", "Ti", "Ti", "Ti", "Ti", "Ti", "Ti", "Ti", "Ti", "Ti", "Ti", "Ti", "Ti", "Ti", "Ti", "Ti", "Ti", "Ti", "Ti", "Ti", "Ti", "Ti", "Ti", "Ti", "Ti", "Ti", "Ti", "Ti", "Ti", "Ti", "Ti"], "positions_A": [[-10.627, 3.739, 17.354], [-10.694, 5.518, 18.932], [-10.734, 5.415, 15.602], [-7.546, 3.719, 17.269], [-7.499, 5.544, 18.789], [-7.557, 5.521, 15.535], [-9.171, 6.367, 17.305], [-9.071, 8.234, 18.841], [-9.114, 8.152, 15.624], [-4.392, 3.77, 17.218], [-4.372, 5.579, 18.735], [-4.355, 5.774, 15.388], [-5.948, 6.496, 17.227], [-5.93, 8.32, 18.76], [-6.004, 8.341, 15.565], [-1.133, 3.573, 17.333], [-1.264, 5.549, 18.791], [-1.136, 5.508, 15.88], [-2.874, 6.587, 17.2], [-2.853, 8.333, 18.785], [-2.789, 8.508, 15.387], [0.402, 0.47, 13.98], [-2.175, -0.605, 13.844], [-4.758, -1.471, 13.924], [-7.657, -1.817, 14.008], [-0.779, 2.76, 13.497], [-3.431, 1.695, 13.544], [-6.14, 1.106, 13.912], [-9.138, 0.784, 13.898], [-10.036, -1.214, 11.609], [-1.709, 0.847, 11.609], [-4.484, 0.16, 11.609], [-7.26, -0.527, 11.609], [-10.783, 1.56, 11.449], [-2.456, 3.621, 11.449], [-5.232, 2.934, 11.449], [-8.008, 2.247, 11.449], [-8.969, 0.32, 9.426], [-0.641, 2.381, 9.426], [-3.417, 1.694, 9.426], [-6.193, 1.007, 9.426], [-9.716, -2.4, 9.133], [-1.389, -0.34, 9.133], [-4.164, -1.027, 9.133], [-6.94, -1.714, 9.133], [-7.902, 1.854, 7.308], [-10.677, 1.167, 7.308], [-2.35, 3.227, 7.308], [-5.126, 2.541, 7.308], [-8.649, -0.867, 7.002], [-0.322, 1.194, 7.002], [-3.097, 0.507, 7.002], [-5.873, -0.18, 7.002]]}}, {"contact_thickness": "10 planes", "contact_strains": [0.0141, -0.0262], "area_A2": 61.01, "weight": 0.5, "values": {"electron_barrier_eV": 0.994, "hole_barrier_eV": 1.084, "work_function_of_slab_underside_eV": 4.199, "vacuum_level_change_on_adding_sheet_eV": 0.83, "rigid_work_of_separation_J_per_m2": 3.562, "spacing_between_outer_planes_A": 1.625}, "largest_force_eV_per_A": 0.035, "structure_from_learned_potential": {"cell_A": [[0.0, 5.495, 0.0], [-11.103, -2.747, 0.0], [0.0, 0.0, 28.185]], "symbols": ["Mo", "S", "S", "Mo", "S", "S", "Mo", "S", "S", "Mo", "S", "S", "Mo", "S", "S", "Mo", "S", "S", "Mo", "S", "S", "Ti", "Ti", "Ti", "Ti", "Ti", "Ti", "Ti", "Ti", "Ti", "Ti", "Ti", "Ti", "Ti", "Ti", "Ti", "Ti", "Ti", "Ti", "Ti", "Ti", "Ti", "Ti", "Ti", "Ti", "Ti", "Ti", "Ti", "Ti", "Ti", "Ti", "Ti", "Ti", "Ti", "Ti", "Ti", "Ti", "Ti", "Ti", "Ti", "Ti"], "positions_A": [[-10.573, 3.765, 19.6], [-10.681, 5.517, 21.184], [-10.676, 5.403, 17.797], [-7.557, 3.744, 19.534], [-7.475, 5.562, 21.064], [-7.536, 5.527, 17.796], [-9.148, 6.35, 19.562], [-9.051, 8.224, 21.1], [-9.084, 8.151, 17.86], [-4.299, 3.762, 19.472], [-4.34, 5.571, 21.002], [-4.327, 5.801, 17.621], [-5.912, 6.482, 19.487], [-5.894, 8.331, 20.996], [-5.986, 8.373, 17.816], [-1.126, 3.526, 19.553], [-1.213, 5.521, 21.02], [-1.109, 5.509, 18.142], [-2.86, 6.59, 19.475], [-2.808, 8.311, 21.071], [-2.743, 8.486, 17.615], [0.401, 0.536, 16.261], [-2.22, -0.559, 16.126], [-4.792, -1.425, 16.125], [-7.662, -1.796, 16.231], [-0.843, 2.805, 15.783], [-3.469, 1.737, 15.757], [-6.175, 1.13, 16.137], [-9.13, 0.798, 16.131], [-10.036, -1.214, 13.877], [-1.709, 0.847, 13.877], [-4.484, 0.16, 13.877], [-7.26, -0.527, 13.877], [-10.783, 1.56, 13.714], [-2.456, 3.621, 13.714], [-5.232, 2.934, 13.714], [-8.008, 2.247, 13.714], [-8.969, 0.32, 11.688], [-0.641, 2.381, 11.688], [-3.417, 1.694, 11.688], [-6.193, 1.007, 11.688], [-9.716, -2.4, 11.391], [-1.389, -0.34, 11.391], [-4.164, -1.027, 11.391], [-6.94, -1.714, 11.391], [-7.902, 1.854, 9.429], [-10.677, 1.167, 9.429], [-2.35, 3.227, 9.429], [-5.126, 2.541, 9.429], [-8.649, -0.867, 9.048], [-0.322, 1.194, 9.048], [-3.097, 0.507, 9.048], [-5.873, -0.18, 9.048], [-6.834, 3.388, 7.3], [-9.61, 2.701, 7.3], [-1.283, 4.761, 7.3], [-4.059, 4.074, 7.3], [-7.582, 0.667, 7.0], [-10.358, -0.02, 7.0], [-2.03, 2.041, 7.0], [-4.806, 1.354, 7.0]]}, "structure_after_dft": {"cell_A": [[0.0, 5.495, 0.0], [-11.103, -2.747, 0.0], [0.0, 0.0, 28.185]], "symbols": ["Mo", "S", "S", "Mo", "S", "S", "Mo", "S", "S", "Mo", "S", "S", "Mo", "S", "S", "Mo", "S", "S", "Mo", "S", "S", "Ti", "Ti", "Ti", "Ti", "Ti", "Ti", "Ti", "Ti", "Ti", "Ti", "Ti", "Ti", "Ti", "Ti", "Ti", "Ti", "Ti", "Ti", "Ti", "Ti", "Ti", "Ti", "Ti", "Ti", "Ti", "Ti", "Ti", "Ti", "Ti", "Ti", "Ti", "Ti", "Ti", "Ti", "Ti", "Ti", "Ti", "Ti", "Ti", "Ti"], "positions_A": [[-10.648, 3.73, 19.597], [-10.713, 5.509, 21.176], [-10.765, 5.408, 17.846], [-7.567, 3.71, 19.515], [-7.522, 5.537, 21.033], [-7.578, 5.512, 17.78], [-9.193, 6.36, 19.548], [-9.094, 8.225, 21.084], [-9.132, 8.143, 17.866], [-4.416, 3.763, 19.465], [-4.396, 5.572, 20.983], [-4.373, 5.763, 17.637], [-5.969, 6.489, 19.471], [-5.953, 8.311, 21.007], [-6.025, 8.333, 17.809], [-1.156, 3.564, 19.584], [-1.286, 5.544, 21.039], [-1.165, 5.498, 18.133], [-2.9, 6.583, 19.449], [-2.877, 8.329, 21.036], [-2.813, 8.505, 17.637], [0.371, 0.485, 16.248], [-2.19, -0.614, 16.092], [-4.775, -1.479, 16.171], [-7.679, -1.822, 16.252], [-0.781, 2.761, 15.725], [-3.43, 1.684, 15.795], [-6.152, 1.092, 16.166], [-9.16, 0.782, 16.153], [-10.036, -1.214, 13.861], [-1.709, 0.847, 13.861], [-4.484, 0.16, 13.861], [-7.26, -0.527, 13.861], [-10.783, 1.56, 13.68], [-2.456, 3.621, 13.68], [-5.232, 2.934, 13.68], [-8.008, 2.247, 13.68], [-8.969, 0.32, 11.68], [-0.641, 2.381, 11.68], [-3.417, 1.694, 11.68], [-6.193, 1.007, 11.68], [-9.716, -2.4, 11.393], [-1.389, -0.34, 11.393], [-4.164, -1.027, 11.393], [-6.94, -1.714, 11.393], [-7.902, 1.854, 9.439], [-10.677, 1.167, 9.439], [-2.35, 3.227, 9.439], [-5.126, 2.541, 9.439], [-8.649, -0.867, 9.132], [-0.322, 1.194, 9.132], [-3.097, 0.507, 9.132], [-5.873, -0.18, 9.132], [-6.834, 3.388, 7.316], [-9.61, 2.701, 7.316], [-1.283, 4.761, 7.316], [-4.059, 4.074, 7.316], [-7.582, 0.667, 6.995], [-10.358, -0.02, 6.995], [-2.03, 2.041, 6.995], [-4.806, 1.354, 6.995]]}}], "notes_on_the_results": {"notes": ["in the first cell, the learned potential slid the contact's top layer out of its crystal's stacking, and DFT left it 0.6 Å out without trying the crystal's own, so the barriers and the step in the vacuum level include any change that this makes in the contact", "in the second cell, the learned potential slid the contact's top layer out of its crystal's stacking, and DFT left it 0.6 Å out without trying the crystal's own, so the barriers and the step in the vacuum level include any change that this makes in the contact", "a bond in the sheet has changed by over 10%, so the barriers only say where the free sheet's edges would lie"]}, "run_times": ["starting structure from the learned potential PET-MAD, 2 runs (53 to 61 atoms): 51 to 61 s each on 16 vCPUs (AMD EPYC).", "r²SCAN+rVV10 relaxation in our DFT code, 2 runs (53 to 61 atoms): 436 to 715 s each on 16 vCPUs (AMD EPYC, Intel Xeon).", "r²SCAN+rVV10 single point in our DFT code, 2 runs (53 to 61 atoms): 102 to 163 s each on 16 vCPUs (AMD EPYC).", "r²SCAN+rVV10 single points on the whole and its two parts in our DFT code, 2 runs (53 to 61 atoms): 236 to 391 s each on 16 vCPUs (AMD EPYC, Intel Xeon)."]}